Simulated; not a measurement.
{"formula": "Ba6PN2F3", "space_group": "C2/m", "property": "refractive index and optical absorption", "method": {"name": "r²SCAN+rVV10 by independent particles, moved to HSE06's gap, without excitons, local fields, phonons or spin–orbit coupling", "program": "dft", "known_error": "In our tests on 54 crystals with direct gaps over 1.2 eV, it missed the refractive index measured below the gap by 3% on average, while Abbe numbers were about a quarter too high, and absorption near the edge was often only half the measured."}, "notes": ["The onsets share the error of HSE06's gap. In our tests on 150 semiconductors to which it gave 1 to 4 eV, HSE06 missed the measured gap by 0.3 eV on average, and was up to about 1 eV too narrow in ionic ones.", "Coordinates of k are in the reciprocal axes of the conventional cell.", "The remaining notes are on the crystal's structure and ground state.", "The gap in r²SCAN+rVV10 is typically 20 to 30% too narrow, by our tests."], "caution": "Some of these results are doubtful; see the notes after them.", "structure": {"cell": {"a": 7.175, "b": 12.469, "c": 7.025, "beta": 110.8}, "sites": [["Ba", "4i", 0.281, 0, 0.7531], ["Ba", "8j", 0.2325, 0.3162, 0.7658], ["P", "2a", 0, 0, 0], ["N", "4g", 0, 0.3313, 0], ["F", "2d", 0, 0.5, 0.5], ["F", "4h", 0, 0.1622, 0.5]], "relaxed_in": "r²SCAN+rVV10", "starting_structure": "a calculated one from the Alexandria database"}, "values": {"refractive_index_at_long_wavelengths": 2.32, "electronic_permittivity": 5.38, "refractive_index_at_589_nm": 2.73, "refractive_index_at_589_nm_by_polarisation": {"nearly perpendicular to the ab plane": 2.58, "along b": 2.78, "at 6° from a": 2.84}, "birefringence_at_long_wavelengths": 0.039, "birefringence_at_589_nm": 0.261, "abbe_number": null, "onset_of_direct_absorption_at_1_per_μm_eV": 1.93, "onset_above_band_gap_eV": 0.07, "onset_of_direct_absorption_at_10_per_μm_eV": 2.7, "direct_absorption_at_589_nm_per_μm": 4.7, "efficiency_of_an_ideal_solar_cell_0.5_μm_thick_by_direct_absorption_percent": 23.3}, "ground_state": {"method": "r²SCAN+rVV10", "program": "dft", "energy_above_hull_meV_per_atom": 61, "magnetic_order": "none"}, "notes_on_the_results": {"notes": ["Every transition is moved up by 0.61 eV, which makes the least direct gap 1.86 eV, as in HSE06. That is also its band gap.", "The transition across r²SCAN+rVV10's least direct gap, at the zone-boundary point k = (0, 1, 0), is weak: its Kane energy 2|p|²/m is 0.09 eV, as a mean over polarisations. The first transition at that point whose mean Kane energy is 1 eV or more lies 2.11 eV higher.", "Some polarisation reaches 1 per μm at 1.91 eV, and at 2.00 eV all of them do, a spread of 0.09 eV. The first polarisation lies perpendicular to the ab plane and the last nearly perpendicular to the bc plane, 80° apart.", "Up to 9 eV, the mean ε₂, smoothed by 0.1 eV, has peaks of 5.1 at 4.7 eV and 4.6 at 7.5 eV.", "Light of 589 nm lies above the direct gap, so the index there is the real part of a complex one, which we haven't tested and which can change fast with the wavelength. The mean index rises by 0.0293 from 656 to 486 nm, for an Abbe number of 58.9, which doesn't count, since the crystal absorbs at or near those wavelengths.", "Sunlight (AM1.5G) offers 18.1 mA/cm² above the band gap of 1.86 eV, of which a film 500 nm thick on a mirror, with no reflection at its front, absorbs 16.3. With only the radiative loss of a perfect absorber with that gap, a film's efficiency would be 23.3%."]}, "run_times": {"this_property": ["HSE06 single point with band energies (12 atoms, 4×4×4 k-mesh, bands at 2 k-points): 23 s on 16 vCPUs (AMD EPYC).", "r²SCAN+rVV10 single point with independent-particle optics (12 atoms, 4×4×4 k-mesh, 133 bands, k·p interpolation between the k-points): 67 s on 4 vCPUs (AMD EPYC).", "r²SCAN+rVV10 single point with independent-particle optics (12 atoms, 4×4×4 k-mesh, 1 k-point for the optics, 49 empty bands): 37 s on 4 vCPUs (AMD EPYC).", "Together these used 13 vCPU-minutes."]}}